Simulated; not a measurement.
{"formula": "MnNi6Ir2", "space_group": "P-1", "property": "electric field gradients and quadrupole couplings", "method": {"name": "r²SCAN", "program": "our DFT code", "known_error": "These runs use our DFT code's usual PAW data, as the ground state did."}, "notes": ["The gradients are for atoms at rest. Vzz is the tensor's principal value of largest size. A coupling is the size of eQVzz/h, for the isotope's tabulated quadrupole moment Q (Stone, IAEA, INDC(NDS)-0833, 2021). A site's number counts its element's sites in the structure's order.", "Spin–orbit coupling is left out, which can move the gradients at and beside Ir. In our tests it moved some heavy elements' by next to nothing, and Bi's in Bi₂Se₃ by over half.", "The gradients are those of the magnetic state, whose order, uneven filling of the orbitals or slight distortion can give a site a gradient or an asymmetry that the structure's symmetry forbids. Where it makes a site's atoms differ, the largest is given. An NQR line leaves out the hyperfine field of that order, which would split it.", "The remaining notes are on the crystal's structure and ground state.", "r²SCAN can give a metal moments that are too large, or that the real one lacks, and can choose the wrong order."], "caution": "Some of these results are doubtful; see the notes after them.", "values": {"sites": {"Mn": {"Vzz_1e21_V_per_m2": -2.43, "asymmetry": 0.21, "isotope": "55Mn", "quadrupole_coupling_size_MHz": 19.4, "highest_NQR_line_MHz": 5.77}, "Ni1": {"Vzz_1e21_V_per_m2": -1.89, "asymmetry": 0.65, "isotope": "61Ni", "quadrupole_coupling_size_MHz": 7.42, "highest_NQR_line_MHz": 3.96}, "Ni2": {"Vzz_1e21_V_per_m2": -1.63, "asymmetry": 0.69, "isotope": "61Ni", "quadrupole_coupling_size_MHz": 6.39, "highest_NQR_line_MHz": 3.44}, "Ni3": {"Vzz_1e21_V_per_m2": -1.31, "asymmetry": 0.96, "isotope": "61Ni", "quadrupole_coupling_size_MHz": 5.14, "highest_NQR_line_MHz": 2.94}, "Ir": {"Vzz_1e21_V_per_m2": -3.37, "asymmetry": 0.84, "Vzz_axis": "at 88° to its shortest bond (to Ni)", "isotope": "191Ir", "quadrupole_coupling_size_MHz": 66.5, "highest_NQR_line_MHz": 37.0}}}, "structure": {"cell": {"a": 4.408, "b": 4.468, "c": 5.694, "alpha": 74.99, "beta": 82.88, "gamma": 80.4}, "sites": [["Mn", "1a", 0, 0, 0], ["Ni", "2i", 0.1124, 0.5545, 0.7639], ["Ni", "2i", 0.2227, 0.1131, 0.5506], ["Ni", "2i", 0.3287, 0.6649, 0.341], ["Ir", "2i", 0.4434, 0.2278, 0.1136]], "relaxed_in": "r²SCAN", "starting_structure": "a calculated one from the Alexandria database"}, "ground_state": {"method": "r²SCAN", "program": "our DFT code", "energy_above_hull_meV_per_atom": 51, "magnetic_order": "ferromagnetic"}, "notes_on_the_results": {"notes": ["By Löwdin's projections in our DFT code, Ir's d orbitals hold 8.06 electrons, and dxy + dx²−y² − (dxz + dyz)/2 − dz² is −0.14, with z along the axis of Vzz. These counts move charge from anions to cations, so they compare only between sites with like neighbours, and to about 0.03 electron. A positive imbalance makes Vzz more positive, but uneven p orbitals, which aren't counted, often outweigh it.", "The gradient at Ir is less sure than the known error says.", "The gradient at Ni1, Ni2 and Ni3 is less sure than the known error says. In our repeats of gradients over 0.3 × 10²¹ V/m² that passed our other checks, our DFT code's and VASP's sizes differed by over a quarter at 17 of 48 sites of Ni, against 4% of the sites of most other elements.", "At Mn, Ni1, Ni2 and Ni3, a coarser mesh of k-points may change the gradient by up to a quarter, or by 0.04 × 10²¹ V/m² where it is small.", "Where the asymmetry is near 1, Vzz's sign and axis say little.", "The remaining notes are on the crystal's structure and ground state.", "A non-collinear magnetic order, of which none was calculated, is likely to be lower."]}, "run_times": {"this_property": ["Our DFT code, r²SCAN single point with electric field gradients (9 atoms, 3,960 k-points, spin-polarised): 11 min on 60 vCPUs (Intel Xeon).", "Our DFT code, r²SCAN single point with electric field gradients on a coarser k-mesh as a check (9 atoms, 1,848 k-points, spin-polarised): 2.5 min on 16 vCPUs (Intel Xeon).", "Our DFT code, r²SCAN single point (9 atoms, 880 k-points, spin-polarised): 2.0 min on 16 vCPUs (AMD EPYC).", "Together these used 12 vCPU-hours."]}}